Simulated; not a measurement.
{"formula": "Ru3IrO8", "space_group": "Immm", "property": "shifts of the vibrations at Γ with pressure", "method": {"name": "harmonic modes at Γ, from force constants by displacements in r²SCAN, in cells with 2% less and more volume, with the shape and atoms relaxed, in the same magnetic order", "program": "The DFT code, with our own scripts for the modes and their slopes", "known_error": "In our only test on a metal, Sb, the slope was nearly twice the measured one, while in 14 insulators without moments, half of 62 measured slopes, all under 10 cm⁻¹ per GPa, were met within 0.4."}, "notes": ["A Grüneisen parameter is −d ln ν/d ln V, and a slope is that times the frequency over the bulk modulus, both at zero pressure and 0 K.", "In our tests, two codes' Grüneisen parameters differed by up to 0.15 for lines above 170 cm⁻¹, and mostly by up to 0.4 for those from 90 to 150, and none under 90 was compared.", "The k-points can move a metal's low modes far: in our tests a denser mesh raised one by half in one metal, and made a large imaginary one real in another.", "The values leave out spin–orbit coupling.", "The remaining notes are on the crystal's structure and ground state.", "Without a U, r²SCAN can turn an insulating oxide or halide with moments into a metal.", "The magnetic orders were compared without spin–orbit coupling, which is strong on Ru, and can change which is lowest.", "r²SCAN can give a metal moments that are too large, or that the real one lacks, and can choose the wrong order."], "caution": "Some of these results are doubtful; see the notes after them.", "values": {"highest_mode_slope_cm-1_per_GPa": 5.0, "highest_mode_gruneisen_parameter": 1.82, "least_gruneisen_parameter_of_modes_from_50_cm-1": -2.55, "modes": [{"frequency_cm-1": 184, "symmetry": "B3g", "allowed_in": "Raman", "gruneisen_parameter": -2.55, "slope_cm-1_per_GPa": -1.8, "kinetic_energy_and_motion": "O 100%"}, {"frequency_cm-1": 189, "symmetry": "B3u", "allowed_in": "infrared", "gruneisen_parameter": 1.55, "slope_cm-1_per_GPa": 1.1, "kinetic_energy_and_motion": "Ru 65%, Ir 30%"}, {"frequency_cm-1": 191, "symmetry": "B2u", "allowed_in": "infrared", "gruneisen_parameter": 0.6, "slope_cm-1_per_GPa": 0.4, "kinetic_energy_and_motion": "Ir 47%, Ru 33%, O 20%"}, {"frequency_cm-1": 194, "symmetry": "B1u", "allowed_in": "infrared", "gruneisen_parameter": 0.69, "slope_cm-1_per_GPa": 0.5, "kinetic_energy_and_motion": "Ir 52%, Ru 42%"}, {"frequency_cm-1": 215, "symmetry": "B2g", "allowed_in": "Raman", "gruneisen_parameter": 0.61, "slope_cm-1_per_GPa": 0.5, "kinetic_energy_and_motion": "Ru 73%, O 27%"}, {"frequency_cm-1": 216, "symmetry": "B1g", "allowed_in": "Raman", "gruneisen_parameter": 1.05, "slope_cm-1_per_GPa": 0.9, "kinetic_energy_and_motion": "Ru 94%"}, {"frequency_cm-1": 276, "symmetry": "B2u", "allowed_in": "infrared", "gruneisen_parameter": 1.44, "slope_cm-1_per_GPa": 1.5, "kinetic_energy_and_motion": "Ru 82%"}, {"frequency_cm-1": 287, "symmetry": "B1u", "allowed_in": "infrared", "gruneisen_parameter": 1.32, "slope_cm-1_per_GPa": 1.5, "kinetic_energy_and_motion": "Ru 88%"}, {"frequency_cm-1": 318, "symmetry": "B3u", "allowed_in": "infrared", "gruneisen_parameter": 1.04, "slope_cm-1_per_GPa": 1.3, "kinetic_energy_and_motion": "Ru 64%, Ir 33%"}, {"frequency_cm-1": 329, "symmetry": "B2g", "allowed_in": "Raman", "gruneisen_parameter": 1.61, "slope_cm-1_per_GPa": 2.0, "kinetic_energy_and_motion": "O 73%, Ru 27%"}, {"frequency_cm-1": 330, "symmetry": "Ag", "allowed_in": "Raman", "gruneisen_parameter": 2.57, "slope_cm-1_per_GPa": 3.3, "kinetic_energy_and_motion": "Ru 94%"}, {"frequency_cm-1": 340, "symmetry": "B2u", "allowed_in": "infrared", "gruneisen_parameter": 1.39, "slope_cm-1_per_GPa": 1.8, "kinetic_energy_and_motion": "O 77%, Ru 18%"}, {"frequency_cm-1": 355, "symmetry": "B3g", "allowed_in": "Raman", "gruneisen_parameter": 0.71, "slope_cm-1_per_GPa": 1.0, "kinetic_energy_and_motion": "O 100%"}, {"frequency_cm-1": 361, "symmetry": "Au", "allowed_in": "neither Raman nor infrared", "gruneisen_parameter": 0.91, "slope_cm-1_per_GPa": 1.3, "kinetic_energy_and_motion": "O 100%"}, {"frequency_cm-1": 414, "symmetry": "B3g", "allowed_in": "Raman", "gruneisen_parameter": 0.55, "slope_cm-1_per_GPa": 0.9, "kinetic_energy_and_motion": "O 100%"}, {"frequency_cm-1": 426, "symmetry": "B1u", "allowed_in": "infrared", "gruneisen_parameter": 1.09, "slope_cm-1_per_GPa": 1.8, "kinetic_energy_and_motion": "O 88%"}, {"frequency_cm-1": 430, "symmetry": "B2u", "allowed_in": "infrared", "gruneisen_parameter": 1.42, "slope_cm-1_per_GPa": 2.4, "kinetic_energy_and_motion": "O 86%"}, {"frequency_cm-1": 524, "symmetry": "B2g", "allowed_in": "Raman", "gruneisen_parameter": 1.32, "slope_cm-1_per_GPa": 2.7, "kinetic_energy_and_motion": "O 100%; stretches Ru–O"}, {"frequency_cm-1": 534, "symmetry": "B2g", "allowed_in": "Raman", "gruneisen_parameter": 1.45, "slope_cm-1_per_GPa": 3.0, "kinetic_energy_and_motion": "O 100%; stretches Ru–O"}, {"frequency_cm-1": 538, "symmetry": "B1g", "allowed_in": "Raman", "gruneisen_parameter": 1.58, "slope_cm-1_per_GPa": 3.3, "kinetic_energy_and_motion": "O 100%"}, {"frequency_cm-1": 538, "symmetry": "B3u", "allowed_in": "infrared", "gruneisen_parameter": 2.53, "slope_cm-1_per_GPa": 5.2, "kinetic_energy_and_motion": "O 94%; stretches Ru–O"}, {"frequency_cm-1": 556, "symmetry": "B2u", "allowed_in": "infrared", "gruneisen_parameter": 1.44, "slope_cm-1_per_GPa": 3.1, "kinetic_energy_and_motion": "O 99%"}, {"frequency_cm-1": 574, "symmetry": "Ag", "allowed_in": "Raman", "gruneisen_parameter": 2.11, "slope_cm-1_per_GPa": 4.7, "kinetic_energy_and_motion": "O 96%; stretches Ru–O"}, {"frequency_cm-1": 601, "symmetry": "B3u", "allowed_in": "infrared", "gruneisen_parameter": 2.13, "slope_cm-1_per_GPa": 5.0, "kinetic_energy_and_motion": "O 83%; stretches Ru–O"}, {"frequency_cm-1": 623, "symmetry": "B1u", "allowed_in": "infrared", "gruneisen_parameter": 2.11, "slope_cm-1_per_GPa": 5.1, "kinetic_energy_and_motion": "O 93%; stretches Ru–O"}, {"frequency_cm-1": 624, "symmetry": "B1g", "allowed_in": "Raman", "gruneisen_parameter": 2.3, "slope_cm-1_per_GPa": 5.5, "kinetic_energy_and_motion": "O 95%; stretches Ru–O"}, {"frequency_cm-1": 636, "symmetry": "B3u", "allowed_in": "infrared", "gruneisen_parameter": 1.71, "slope_cm-1_per_GPa": 4.2, "kinetic_energy_and_motion": "O 95%; stretches Ru–O"}, {"frequency_cm-1": 645, "symmetry": "Ag", "allowed_in": "Raman", "gruneisen_parameter": 2.43, "slope_cm-1_per_GPa": 6.0, "kinetic_energy_and_motion": "O 99%; stretches Ru–O"}, {"frequency_cm-1": 672, "symmetry": "Ag", "allowed_in": "Raman", "gruneisen_parameter": 1.68, "slope_cm-1_per_GPa": 4.3, "kinetic_energy_and_motion": "O 100%; stretches Ru–O and Ir–O"}, {"frequency_cm-1": 672, "symmetry": "B2u", "allowed_in": "infrared", "gruneisen_parameter": 2.28, "slope_cm-1_per_GPa": 5.9, "kinetic_energy_and_motion": "O 91%; stretches Ru–O"}, {"frequency_cm-1": 691, "symmetry": "B1u", "allowed_in": "infrared", "gruneisen_parameter": 1.87, "slope_cm-1_per_GPa": 5.0, "kinetic_energy_and_motion": "O 90%; stretches Ru–O and Ir–O"}, {"frequency_cm-1": 700, "symmetry": "B3u", "allowed_in": "infrared", "gruneisen_parameter": 1.79, "slope_cm-1_per_GPa": 4.8, "kinetic_energy_and_motion": "O 100%; stretches Ru–O"}, {"frequency_cm-1": 706, "symmetry": "Ag", "allowed_in": "Raman", "gruneisen_parameter": 1.82, "slope_cm-1_per_GPa": 5.0, "kinetic_energy_and_motion": "O 100%; stretches Ru–O"}], "bulk_modulus_GPa": 259, "percent_change_of_axes_for_1_percent_of_volume": {"a": 0.19, "b": 0.42, "c": 0.4}}, "structure": {"cell": {"a": 6.259, "b": 6.347, "c": 6.341}, "sites": [["Ru", "2a", 0, 0, 0], ["Ru", "4f", 0.2507, 0.5, 0], ["Ir", "2b", 0, 0.5, 0.5], ["O", "4i", 0, 0, 0.3058], ["O", "4j", 0.5, 0, 0.3061], ["O", "8n", 0.2496, 0.1941, 0]], "relaxed_in": "r²SCAN", "starting_structure": "an ordered model of a disordered alloy, made by putting other elements into a structure from the Materials Project or the Crystallography Open Database and relaxing it with the learned potential PET-OMat"}, "ground_state": {"method": "r²SCAN", "program": "dft", "energy_above_hull_meV_per_atom": 0, "magnetic_order": "ferrimagnetic"}, "notes_on_the_results": {"notes": ["If it's really a metal, free electrons largely hide the infrared lines.", "A separate calculation of its harmonic spectrum, by frozen waves, found no imaginary mode at its own wavevectors."]}, "run_times": {"this_property": ["r²SCAN relaxation in a fixed cell, 6 runs (12 atoms, 9×9×9 k-mesh, spin-polarised): from 22 s (2 steps) to 35 s (5 steps) on 16 vCPUs (AMD EPYC), summing to 2.6 min.", "r²SCAN finite-difference Γ-point phonons with their ground state, 3 runs (12 atoms, 9×9×9 k-mesh, spin-polarised): 12 to 13 min each on 16 vCPUs (AMD EPYC), summing to 37 min.", "Together these used 11 vCPU-hours."]}}